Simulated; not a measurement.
{"formula": "K3TlF4", "space_group": "Amm2", "property": "effective masses", "method": {"name": "r²SCAN without spin–orbit coupling or phonons, as the bare bands' conductivity masses, averaged over each edge's carriers at 300 K", "program": "The DFT code and BoltzTraP2 26.3.1", "known_error": "Without spin–orbit coupling, masses in compounds of Tl, Pb, Bi, Po or At can be far off, and in our tests on two lead chalcogenides were about four times the measured ones or more."}, "notes": ["A carrier's mass is the harmonic mean over directions.", "The distance to the next band is the least at one k-point, among the states within 0.1 eV of the edge.", "Spin–orbit coupling on its heavy atoms can change the masses markedly.", "Coordinates of k are in the reciprocal axes of the conventional cell.", "The remaining notes are on the crystal's structure and ground state.", "Without spin–orbit coupling, the gap in r²SCAN of a halide of Tl or Pb is typically about 10% too narrow.", "With spin–orbit coupling a gap in r²SCAN is usually too narrow, so it needn't be nearer the real one than the gap without."], "structure": {"cell": {"a": 5.379, "b": 7.663, "c": 7.616}, "sites": [["K", "2a", 0, 0, 0], ["K", "4e", 0.5, 0.2477, 0.247], ["Tl", "2a", 0, 0, 0.5114], ["F", "2b", 0.5, 0, 0.4943], ["F", "2b", 0.5, 0, 0.9939], ["F", "4d", 0, 0.228, 0.2675]], "relaxed_in": "r²SCAN", "starting_structure": "a calculated one from the Open Quantum Materials Database"}, "values": {"electron_mass_mₑ": 0.75, "electron_masses_by_direction_mₑ": {"along b": 0.73, "along c": 0.76, "along a": 0.76}, "electron_density_of_states_mass_mₑ": 2.0, "effective_density_of_conduction_states_at_300_K_per_cm3": 7e+19, "conduction_bottom_at": "zone-boundary point k = (0, 0.5, 0.5)", "distance_to_the_next_conduction_band_eV": 1.1, "hole_mass_mₑ": 0.65, "hole_masses_by_direction_mₑ": {"along a": 0.64, "along b": 0.65, "along c": 0.65}, "hole_density_of_states_mass_mₑ": 0.63, "effective_density_of_valence_states_at_300_K_per_cm3": 1.2e+19, "valence_top_at": "zone-boundary point k = (0.5, 1, 0)", "distance_to_the_next_valence_band_eV": 2.76}, "ground_state": {"method": "r²SCAN", "program": "dft", "energy_above_hull_meV_per_atom": 17, "magnetic_order": "none"}, "notes_on_the_results": {"notes": ["The remaining notes are on the crystal's structure and ground state.", "The crystal's relaxation began in space group Pm with 8 atoms in the primitive cell, and ended within 0.03 Å of the higher symmetry of space group Amm2."]}, "run_times": {"this_property": ["r²SCAN single point with band energies (8 atoms, 54 k-points, bands at 102 k-points): 28 s on 4 vCPUs (Intel Xeon).", "r²SCAN single point with band energies, 4 runs (8 atoms, 54 k-points): from 6 s (bands at 320 k-points) to 15 s (bands at 264 k-points) on 16 vCPUs, summing to 43 s.", "BoltzTraP2, band interpolation and Boltzmann transport (8 atoms, 3 bands, 618 irreducible k-points): 5 s on 4 vCPUs (AMD EPYC).", "Together these used 14 vCPU-minutes."]}}